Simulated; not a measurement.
{"formula": "CsTi3O(PO4)(P2O7)2", "space_group": "Cm", "property": "Pockels effect", "method": {"name": "r²SCAN perturbation theory for χ⁽²⁾, the Raman tensors, the Born charges and the vibrations at Γ, in a clamped cell at 0 K and at low optical frequency", "program": "The DFT code, with our own scripts for combining those by Veithen, Gonze and Ghosez's formula", "known_error": "In our tests on ten bulk crystals with gaps over 1.5 eV in r²SCAN, a main entry was typically 16% from the measured one and 0.6 to 1.3 times it, but three or four times off against films of AlN and GaN, and other entries were rougher."}, "notes": ["r is in Voigt's notation, with x along a, y along b and z normal to both. Symmetry gives the entries that aren't listed, and all change sign in the inverted crystal.", "Each largest value is over all polarisations of the light and directions of the field. The field's sense, which isn't given, is the one that makes r positive, and its parts' signs follow that.", "A field E changes the refractive index n by −n³rE/2.", "The electrons' and the ions' parts are given for the six largest entries only.", "The remaining notes are on the crystal's structure and ground state.", "In a wide-gap oxide of Ti, V, Nb, Ta, Mo or W, the gap in r²SCAN is typically 0 to 15% below the measured edge of absorption, by our tests."], "values": {"largest_r_pm_per_V": 4.96, "largest_n3r_pm_per_V": 28.4, "largest_n3r_over_the_permittivity_along_the_field_pm_per_V": 2.88, "of_the_largest_r": {"light_polarised": "at θ = 77° from z and φ = 0° from x", "field": "at θ = 85° from z and φ = 0° from x", "electrons_part_pm_per_V": 1.81, "ions_part_pm_per_V": 3.15, "clamped_permittivity_along_the_field": 9.91, "vibrations_that_give_most": [{"frequency_cm-1": 298, "part_pm_per_V": 0.98, "kinetic_energy": "55% on O, 34% on Ti and 11% on P"}, {"frequency_cm-1": 374, "part_pm_per_V": 0.77, "kinetic_energy": "53% on O and 44% on Ti"}, {"frequency_cm-1": 289, "part_pm_per_V": -0.6, "kinetic_energy": "66% on O and 25% on Ti"}]}, "r_pm_per_V": {"r11": -4.7, "r21": 3.34, "r42": -2.99, "r62": 2.77, "r23": -1.07, "r51": -1.0, "r31": -0.67, "r33": 0.59, "r13": -0.51, "r53": 0.0}, "electrons_parts_pm_per_V": {"r11": -1.71, "r21": 1.13, "r42": -0.34, "r62": 1.15, "r23": -0.33, "r51": -0.36}, "ions_parts_pm_per_V": {"r11": -2.99, "r21": 2.21, "r42": -2.65, "r62": 1.62, "r23": -0.74, "r51": -0.64}, "refractive_indices_for_light_polarised": {"at θ = 29° from z and φ = 180° from x": 1.777, "at θ = 61° from z and φ = 0° from x": 1.791, "along b": 1.801}}, "structure": {"cell": {"a": 9.378, "b": 14.194, "c": 6.338, "beta": 105.8}, "sites": [["Cs", "2a", -0.0006, 0, 0.002], ["Ti", "2a", 0.3319, 0, 0.6798], ["Ti", "4b", 0.2309, 0.3769, 0.3431], ["P", "2a", 0.4283, 0, 0.221], ["P", "4b", 0.0975, 0.185, 0.5246], ["P", "4b", 0.1338, 0.3537, 0.794], ["O", "2a", 0.3251, 0, 0.3718], ["O", "2a", 0.3287, 0, 0.9845], ["O", "2a", 0.7829, 0, 0.3394], ["O", "4b", 0.024, 0.4109, 0.2623], ["O", "4b", 0.0965, 0.2454, 0.7384], ["O", "4b", 0.1717, 0.2408, 0.3825], ["O", "4b", 0.1792, 0.0954, 0.6191], ["O", "4b", 0.2177, 0.3558, 0.0341], ["O", "4b", 0.2345, 0.3878, 0.6584], ["O", "4b", 0.4374, 0.3374, 0.4119], ["O", "4b", 0.4864, 0.0955, 0.7432]], "relaxed_in": "r²SCAN", "starting_structure": "a calculated one from the Materials Project"}, "ground_state": {"method": "r²SCAN", "program": "dft", "energy_above_hull_meV_per_atom": 0, "magnetic_order": "none"}, "notes_on_the_results": {"notes": ["The electrons' response keeps r²SCAN's own gap, which is about 3.4 eV on its k-mesh, though a mesh can miss the band edges. The cell is clamped, as above its acoustic resonances, so the part that a piezoelectric strain adds is left out.", "The product n³r is largest for about the same light and field as r.", "The ratio of n³r to the clamped permittivity along the field is largest for about the same light and field as r."]}, "run_times": {"this_property": ["r²SCAN DFPT Raman tensors and χ⁽²⁾ with their ground state (28 atoms, 12 k-points, further k-points of its own for the field's response): 5.8 min on 16 vCPUs (Intel Xeon).", "r²SCAN DFPT Γ-point phonons, permittivity and Born charges with their ground state (28 atoms, 24 k-points, further k-points of its own for the field's response): 1.7 min on 16 vCPUs (AMD EPYC).", "Together these used 2.0 vCPU-hours."]}}